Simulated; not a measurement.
{"material": "amorphous Al₀.₆Nb₀.₄O₁.₉ on 4H-SiC", "family": "amorphous insulators on GaN and silicon carbide", "design": {"channel": "4H-SiC", "host": "Al", "guest": "Nb", "share": 0.4, "nitrogen": 0}, "what": "one cell of amorphous Al₀.₆Nb₀.₄O₁.₉", "formula": "Al23Nb15O72", "method": "Quenched from the melt with the learned potential PET-MAD, which also gave the vibrations, and relaxed with its cell in r²SCAN (our DFT code). The gap with vibrations is from one snapshot, so its difference from the gap at rest is noisy. A gap is at Γ. It passes over one filled level for every 20 anions, and up to as many empty ones that are spread over fewer than ten atoms. Our DFT code is version 0.2.0, and VASP is version 6.6.1, in our patched build r10. PET-MAD gives forces in two ways, as the gradient of its energy and by a quicker direct prediction, which needn't agree with it. This cell was quenched with the gradient, and the glasses in the method's own check against measurements with the direct forces. The optical permittivity is from r²SCAN in VASP.", "check_against_measurements": {"summary": "Barriers for holes were compared with 18 photoemission values from three groups, mostly of simple oxides on GaN. A change of insulator within one group's values was 0.63 eV off, against 1.03 eV for predicting no change, but among the metal oxides alone it was hardly better than predicting no change. Barriers for electrons failed the same check (1.6 eV off, no better than no change), and oxynitrides, the interface's own dipole and the other properties are unchecked.", "properties": {"barrier for holes": {"bar": "missed, with an error in a change of 0.63 eV, where 0.5 was allowed and predicting no change gives 1.03", "least_change_taken_as_resolved": "0.65 eV"}}, "failed": {"barrier for electrons": "an error in a change of 1.63 eV, against a bar of 0.50 and 1.60 for predicting no change"}}, "known_limit": "Against 12 measured cases on GaN and SiC, ten of this method's conduction edges were within about 0.8 eV, as often high as low. MgO's was about 3 eV too low, and that of an oxide of Al and Ti 1.5 eV too high. So a change in the barrier for electrons between insulators was no better than predicting none.", "caveats": ["By our own rule, a cell is partly crystallised if its cations' strongest Bragg peak is over half a perfect crystal's. Glassy ones have 0.15 to 0.4 of it, and some lie between.", "The hybrid's gaps of these glasses can miss those of real films by about 2 eV either way. Silica's is 9.9 eV against a measured 8.9 (Afanas'ev and Stesmans, 2000), and MgO's barriers on GaN are 2.3 eV for holes and 0.1 for electrons, against a measured 1.2 and 2.8 (Supardan and colleagues, 2019)."], "quench_ps": 14.4, "partly_crystallised": false, "density_g_cm3": 3.616, "optical_permittivity_zz": 3.42, "gap_ev": {"r2scan": 3.794, "hse06": 4.872, "dielectric_dependent_pbe0": 6.036, "dielectric_dependent_pbe0_with_vibrations": 5.929}, "cations": {"Al": {"anions_around": 4.391, "median_bond_angstrom": 1.785}, "Nb": {"anions_around": 5.8, "median_bond_angstrom": 2.009}}, "largest_force_left_ev_angstrom": 0.04, "structure_from_learned_potential": {"lattice_angstrom": [[11.359, 0.0, 0.0], [0.0, 11.359, 0.0], [0.0, 0.0, 11.359]], "sites_fractional": [["Nb", 0.907, 0.6487, 0.6765], ["O", 0.7024, 0.5461, 0.1812], ["O", 0.7056, 0.1633, 0.7476], ["Nb", 0.5233, 0.6239, 0.4549], ["Al", 0.0638, 0.0407, 0.6329], ["Nb", 0.2455, 0.8309, 0.6103], ["O", 0.1395, 0.7794, 0.0166], ["Al", 0.5421, 0.3243, 0.8645], ["Al", 0.4469, 0.5679, 0.9212], ["O", 0.7779, 0.3526, 0.3541], ["Al", 0.0205, 0.606, 0.4073], ["O", 0.1354, 0.6918, 0.3487], ["O", 0.8973, 0.5805, 0.3087], ["Al", 0.6081, 0.7371, 0.9817], ["Al", 0.5316, 0.5534, 0.2005], ["Al", 0.819, 0.461, 0.2537], ["O", 0.6138, 0.3536, 0.0277], ["O", 0.2567, 0.0032, 0.0011], ["Al", 0.3806, 0.78, 0.8717], ["O", 0.9515, 0.4974, 0.6884], ["O", 0.7359, 0.633, 0.9591], ["O", 0.1248, 0.1449, 0.5326], ["O", 0.1275, 0.3313, 0.6835], ["Nb", 0.9315, 0.9998, 0.2654], ["O", 0.9365, 0.2486, 0.7542], ["O", 0.8591, 0.408, 0.1158], ["Al", 0.0853, 0.2412, 0.8069], ["O", 0.4349, 0.4285, 0.1809], ["O", 0.6701, 0.7071, 0.3807], ["O", 0.3881, 0.0607, 0.8253], ["O", 0.448, 0.0992, 0.1381], ["O", 0.9335, 0.1607, 0.3006], ["O", 0.5386, 0.7321, 0.5762], ["O", 0.6249, 0.0246, 0.9904], ["Nb", 0.7833, 0.9429, 0.9961], ["Nb", 0.7363, 0.4787, 0.9892], ["O", 0.8635, 0.0454, 0.904], ["O", 0.9781, 0.7315, 0.7984], ["O", 0.0318, 0.5947, 0.0078], ["O", 0.5117, 0.6878, 0.8366], ["Al", 0.2415, 0.5507, 0.5337], ["O", 0.1119, 0.492, 0.4722], ["O", 0.2158, 0.6692, 0.6231], ["O", 0.5365, 0.5023, 0.5902], ["Nb", 0.6272, 0.8117, 0.7089], ["Nb", 0.4265, 0.0906, 0.6538], ["O", 0.0724, 0.9684, 0.1881], ["O", 0.5157, 0.9161, 0.7241], ["O", 0.5744, 0.4893, 0.3526], ["O", 0.8801, 0.8171, 0.263], ["Al", 0.9055, 0.3551, 0.6453], ["O", 0.7706, 0.1567, 0.5058], ["O", 0.0382, 0.2823, 0.9535], ["Al", 0.4453, 0.3526, 0.5894], ["O", 0.873, 0.4446, 0.9086], ["O", 0.7339, 0.8897, 0.6145], ["Nb", 0.4894, 0.2707, 0.1232], ["O", 0.3062, 0.4219, 0.5801], ["O", 0.9118, 0.0379, 0.6579], ["O", 0.4659, 0.6744, 0.2799], ["O", 0.8958, 0.826, 0.0114], ["O", 0.2348, 0.234, 0.8667], ["O", 0.3041, 0.2849, 0.1007], ["Al", 0.0024, 0.7382, 0.9513], ["O", 0.7376, 0.6314, 0.686], ["O", 0.4792, 0.2095, 0.9546], ["O", 0.5138, 0.2839, 0.7156], ["O", 0.5855, 0.253, 0.2502], ["O", 0.357, 0.5946, 0.4403], ["Al", 0.8464, 0.1243, 0.7728], ["Al", 0.6572, 0.221, 0.6117], ["Al", 0.8703, 0.2393, 0.4163], ["Nb", 0.4654, 0.0303, 0.9904], ["O", 0.4642, 0.856, 0.9801], ["O", 0.2849, 0.8387, 0.1945], ["Al", 0.2396, 0.0769, 0.8685], ["Nb", 0.2931, 0.7275, 0.3107], ["O", 0.3285, 0.9838, 0.5883], ["Al", 0.289, 0.3438, 0.9531], ["O", 0.8115, 0.0096, 0.1479], ["Al", 0.1841, 0.9066, 0.0987], ["O", 0.6901, 0.835, 0.8767], ["O", 0.5285, 0.605, 0.0475], ["O", 0.3414, 0.2187, 0.5787], ["Al", 0.621, 0.3424, 0.37], ["O", 0.9512, 0.6826, 0.5259], ["O", 0.1002, 0.8959, 0.5981], ["Al", 0.8108, 0.007, 0.5435], ["O", 0.312, 0.8155, 0.4469], ["O", 0.6783, 0.7888, 0.1209], ["O", 0.7501, 0.3711, 0.6287], ["O", 0.4132, 0.42, 0.8976], ["O", 0.2458, 0.341, 0.3517], ["O", 0.3147, 0.6505, 0.935], ["O", 0.5635, 0.0874, 0.5775], ["Nb", 0.0081, 0.4209, 0.0238], ["O", 0.8973, 0.9664, 0.4243], ["O", 0.1153, 0.0825, 0.7752], ["O", 0.9699, 0.3126, 0.5091], ["Al", 0.1947, 0.6214, 0.0325], ["Nb", 0.2422, 0.4085, 0.2079], ["Al", 0.6639, 0.4895, 0.6833], ["O", 0.6364, 0.4519, 0.8345], ["O", 0.2491, 0.5818, 0.1808], ["O", 0.1927, 0.4574, 0.9959], ["Nb", 0.1685, 0.3023, 0.5319], ["O", 0.0777, 0.397, 0.1835], ["O", 0.563, 0.2957, 0.4993], ["O", 0.2852, 0.8425, 0.7723], ["Nb", 0.7617, 0.7163, 0.2471]]}, "structure_after_r2scan": {"lattice_angstrom": [[11.282, 0.015, -0.008], [0.015, 11.512, 0.193], [-0.008, 0.193, 11.197]], "sites_fractional": [["Nb", 0.9082, 0.6476, 0.6737], ["O", 0.7016, 0.544, 0.1798], ["O", 0.7061, 0.1594, 0.753], ["Nb", 0.5234, 0.6223, 0.4543], ["Al", 0.065, 0.0418, 0.6327], ["Nb", 0.2441, 0.8309, 0.6051], ["O", 0.1396, 0.7787, 0.0148], ["Al", 0.5433, 0.3268, 0.87], ["Al", 0.4495, 0.5661, 0.9157], ["O", 0.7779, 0.3549, 0.3556], ["Al", 0.0217, 0.6092, 0.404], ["O", 0.1339, 0.6948, 0.3397], ["O", 0.8987, 0.5833, 0.3035], ["Al", 0.6084, 0.7358, 0.9801], ["Al", 0.5309, 0.55, 0.2001], ["Al", 0.8205, 0.4638, 0.2545], ["O", 0.6136, 0.3507, 0.0286], ["O", 0.2568, 0.0032, 0.0031], ["Al", 0.3819, 0.781, 0.8701], ["O", 0.9526, 0.4974, 0.6858], ["O", 0.7385, 0.6337, 0.9586], ["O", 0.1243, 0.1488, 0.5326], ["O", 0.1253, 0.3342, 0.6842], ["Nb", 0.9297, 0.0039, 0.2652], ["O", 0.9352, 0.2472, 0.7555], ["O", 0.8599, 0.4097, 0.1177], ["Al", 0.085, 0.241, 0.8078], ["O", 0.4352, 0.425, 0.1801], ["O", 0.672, 0.6995, 0.3796], ["O", 0.3897, 0.0602, 0.8252], ["O", 0.4488, 0.0954, 0.1433], ["O", 0.9315, 0.1635, 0.2955], ["O", 0.538, 0.7304, 0.5741], ["O", 0.6242, 0.0196, 0.9904], ["Nb", 0.7828, 0.9361, 0.9982], ["Nb", 0.7351, 0.4811, 0.9926], ["O", 0.8687, 0.0372, 0.9063], ["O", 0.9748, 0.7311, 0.7965], ["O", 0.0335, 0.5944, 0.0058], ["O", 0.5135, 0.6908, 0.8335], ["Al", 0.2403, 0.5513, 0.5391], ["O", 0.1121, 0.4962, 0.4721], ["O", 0.2123, 0.6704, 0.6231], ["O", 0.5365, 0.5024, 0.5905], ["Nb", 0.6251, 0.8101, 0.7053], ["Nb", 0.4244, 0.0841, 0.6499], ["O", 0.0697, 0.9664, 0.1867], ["O", 0.5112, 0.9122, 0.7189], ["O", 0.5718, 0.4878, 0.3534], ["O", 0.8744, 0.822, 0.2727], ["Al", 0.908, 0.3568, 0.6445], ["O", 0.771, 0.1609, 0.508], ["O", 0.039, 0.2862, 0.9536], ["Al", 0.445, 0.3523, 0.5937], ["O", 0.8722, 0.4477, 0.9076], ["O", 0.733, 0.8911, 0.6121], ["Nb", 0.4877, 0.2657, 0.1268], ["O", 0.3061, 0.4219, 0.5845], ["O", 0.9123, 0.0387, 0.6607], ["O", 0.4662, 0.6711, 0.2757], ["O", 0.8943, 0.8175, 0.0195], ["O", 0.2357, 0.2337, 0.8688], ["O", 0.3024, 0.2837, 0.1049], ["Al", 0.001, 0.7378, 0.9505], ["O", 0.7385, 0.63, 0.6821], ["O", 0.4789, 0.2077, 0.9579], ["O", 0.5212, 0.2886, 0.7199], ["O", 0.5852, 0.251, 0.2559], ["O", 0.3555, 0.5951, 0.4422], ["Al", 0.8483, 0.1221, 0.7756], ["Al", 0.6561, 0.2242, 0.618], ["Al", 0.8719, 0.2398, 0.4141], ["Nb", 0.4647, 0.0278, 0.9946], ["O", 0.4637, 0.8543, 0.9796], ["O", 0.2893, 0.8392, 0.1897], ["Al", 0.2412, 0.0798, 0.8694], ["Nb", 0.2938, 0.7262, 0.3078], ["O", 0.3281, 0.9831, 0.5777], ["Al", 0.287, 0.3433, 0.9536], ["O", 0.8071, 0.0072, 0.1491], ["Al", 0.1807, 0.9036, 0.0978], ["O", 0.6907, 0.8352, 0.8741], ["O", 0.5299, 0.6012, 0.0442], ["O", 0.3413, 0.2196, 0.5858], ["Al", 0.6208, 0.3434, 0.3712], ["O", 0.9514, 0.6848, 0.5202], ["O", 0.0997, 0.9001, 0.5948], ["Al", 0.8097, 0.0115, 0.5459], ["O", 0.314, 0.8134, 0.443], ["O", 0.6771, 0.7888, 0.118], ["O", 0.751, 0.3727, 0.632], ["O", 0.4117, 0.4201, 0.8977], ["O", 0.2479, 0.3426, 0.3579], ["O", 0.3168, 0.6491, 0.9308], ["O", 0.5654, 0.0904, 0.5799], ["Nb", 0.0085, 0.4223, 0.0224], ["O", 0.8986, 0.9726, 0.4274], ["O", 0.1163, 0.0847, 0.7759], ["O", 0.9706, 0.3155, 0.5057], ["Al", 0.1958, 0.6208, 0.0291], ["Nb", 0.2432, 0.4093, 0.2085], ["Al", 0.6655, 0.4898, 0.6837], ["O", 0.6318, 0.4594, 0.8373], ["O", 0.2502, 0.5796, 0.1793], ["O", 0.1932, 0.4574, 0.9955], ["Nb", 0.1681, 0.3044, 0.5312], ["O", 0.0778, 0.3971, 0.186], ["O", 0.5611, 0.2976, 0.5025], ["O", 0.2847, 0.8422, 0.7681], ["Nb", 0.7659, 0.7163, 0.2462]]}, "run_times": ["r²SCAN and HSE06 on the channel's crystal in our DFT code (8 atoms): 8 s on 16 vCPUs (Intel Xeon).", "melt and quench of the insulator on the channel with PET-MAD, 10 runs (284 atoms): 1,084 to 2,249 s each on 16 vCPUs (AMD EPYC).", "r²SCAN relaxation of the stack in our DFT code, 10 runs (380 atoms): 243 to 581 s each on 16 vCPUs (Intel Xeon).", "melt, quench and vibrations of the glass with PET-MAD, on its energy's gradient, 6 runs (110 atoms): 4,054 to 4,277 s each on 4 vCPUs (AMD EPYC).", "r²SCAN relaxation of the glass in our DFT code, 6 runs (110 atoms): 140 to 361 s each on 16 vCPUs (AMD EPYC, Intel Xeon).", "levels of the glass in our DFT code, once with HSE06 and twice with dielectric-dependent PBE0, 6 runs (110 atoms): 184 to 586 s each on 16 vCPUs (AMD EPYC, Intel Xeon)."]}